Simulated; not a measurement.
{"formula": "Ag2AlBSe4", "space_group": "I-4", "property": "dielectric response", "method": {"name": "r²SCAN perturbation theory, at 0 K", "program": "dft"}, "notes": ["The indices and the reflectance, at normal incidence, hold well below the gap and above the vibrations, and the polarisability is by Clausius and Mossotti's relation. A single permittivity is a mean over directions, and the single index and the reflectance follow from the mean electronic permittivity. The principal indices are listed lowest first, and the birefringence is their spread.", "Tensors have x along a and y in the plane of a and b, and a Born tensor is that of the atom at its site's listed position, with a row for each direction of the field. An element's sites are numbered in the structure's order.", "The listed frequencies are harmonic, at Γ and transverse, with each degenerate set given once. Stability away from Γ wasn't calculated.", "The static permittivity is for a cell that keeps its shape, so it leaves out any part from a piezoelectric strain.", "The remaining notes are on the crystal's structure and ground state.", "r²SCAN puts Cu's and Ag's filled d levels too high, so such a compound's gap is typically 0.6 to 1.1 eV too narrow, and can close."], "caution": "Some of these results are doubtful; see the notes after them.", "structure": {"cell": {"a": 5.87, "c": 10.145}, "sites": [["Ag", "2a", 0, 0, 0], ["Ag", "2c", 0, 0.5, 0.25], ["Al", "2b", 0, 0, 0.5], ["B", "2d", 0, 0.5, 0.75], ["Se", "8g", 0.191, 0.2773, 0.635]], "relaxed_in": "r²SCAN", "starting_structure": "a calculated one from the Alexandria database"}, "values": {"static_permittivity": 9.44, "electronic_permittivity": 7.03, "ionic_permittivity": 2.42, "refractive_index": 2.65, "principal_refractive_indices": [2.59, 2.681, 2.681], "birefringence": 0.09, "reflectance_below_the_gap": 0.204, "electronic_polarisability_Å3_per_formula_unit": 27.9, "static_permittivity_tensor": [[9.8, 0, 0], [0, 9.8, 0], [0, 0, 8.73]], "electronic_permittivity_tensor": [[7.19, 0, 0], [0, 7.19, 0], [0, 0, 6.71]], "born_charges_e": [{"site": "Ag1", "mean": 1.1, "tensor": [[1.16, -0.1, 0], [0.1, 1.16, 0], [0, 0, 0.98]]}, {"site": "Ag2", "mean": 1.2, "tensor": [[1.39, 0.07, 0], [-0.07, 1.39, 0], [0, 0, 0.82]]}, {"site": "Al", "mean": 2.6, "tensor": [[2.56, -0.25, 0], [0.25, 2.56, 0], [0, 0, 2.69]]}, {"site": "B", "mean": 1.89, "tensor": [[1.94, 0.1, 0], [-0.1, 1.94, 0], [0, 0, 1.8]]}, {"site": "Se", "mean": -1.7, "tensor": [[-1.56, 0.19, 0.12], [0.1, -1.96, -0.7], [0.06, -0.58, -1.57]]}], "infrared_active_frequencies_cm-1": [25, 56, 73, 103, 146, 172, 187, 196, 338, 348, 523, 537], "permittivity_that_each_adds": [0.2, 0.03, 0.05, 0.54, 0.2, 0.15, 0.06, 0.02, 0.33, 0.46, 0.09, 0.28], "other_optical_frequencies_cm-1": [161, 183, 237], "highest_polar_longitudinal_frequency_cm-1": 554}, "ground_state": {"method": "r²SCAN", "program": "dft", "energy_above_hull_meV_per_atom": 37, "magnetic_order": "none"}, "notes_on_the_results": {"notes": ["The k-mesh may be coarse for the vibrations. It wasn't refined further, since a small error in their forces would change the static permittivity by under 4%.", "Of the 2.42 that the ions add to the mean permittivity, 0.54 comes from the vibration at 103 cm⁻¹ (kinetic energy 57% Ag and 35% Se), 0.46 from that at 348 cm⁻¹ (78% Al and 21% Se) and 0.33 from that at 338 cm⁻¹ (74% Al and 25% Se). The lowest vibration that adds 0.1 or more is at 25 cm⁻¹ (66% Ag and 32% Se), and adds 0.20. The polar vibrations' mean frequency, weighted by what each adds and taken over inverse squares, is 76 cm⁻¹.", "The lowest optical vibration's kinetic energy is 66% Ag and 32% Se, and the highest one's 93% B."], "on_the_method": {"known_error": "In our tests against measurements, in r²SCAN, electronic permittivities over 5, in transition metals' compounds, were typically 16% too high (12 crystals), and static ones under 20 in those compounds were 13% off (10, mostly measured at room temperature)."}}, "run_times": {"this_property": ["r²SCAN DFPT Γ-point phonons, permittivity and Born charges with their ground state (8 atoms, 5×5×5 k-mesh, further k-points of its own for the field's response): 48 s on 16 vCPUs (AMD EPYC)."]}}